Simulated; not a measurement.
{"formula": "Cu3Au12Al", "space_group": "P4/mmm", "property": "Bader charges", "method": {"name": "r²SCAN, with Bader's analysis of the density", "program": "our DFT code", "known_error": "In our tests on over 100 crystals, our DFT code's and VASP's mean charges of an element differed by 0.01 e in the median, and by about 0.3 e at most, in perchlorates, where our DFT code's match a calculation with all the electrons."}, "notes": ["Sites are numbered by element in the order of the structure's list, and are given only where an element's atoms differ by 0.05 e or more.", "A Bader charge is not an oxidation state: in a salt it's usually smaller, and in an alloy it also counts how the atoms share the space.", "Our own script averages the atoms' charges, and gives any maximum of the density on a bond between two like atoms of a non-metal or metalloid to those atoms.", "Electrons between the atoms, as in an electride, count as an atom's unless the density has a maximum there.", "The values leave out spin–orbit coupling."], "structure": {"cell": {"a": 4.029, "c": 16.047}, "sites": [["Cu", "1a", 0, 0, 0], ["Cu", "2g", 0, 0, 0.2468], ["Au", "1c", 0.5, 0.5, 0], ["Au", "1d", 0.5, 0.5, 0.5], ["Au", "2h", 0.5, 0.5, 0.2483], ["Au", "4i", 0, 0.5, 0.1239], ["Au", "4i", 0, 0.5, 0.3735], ["Al", "1b", 0, 0, 0.5]], "relaxed_in": "r²SCAN", "starting_structure": "a calculated one from the Alexandria database"}, "values": {"mean_charges_e": {"Cu": 0.41, "Au": -0.25, "Al": 1.71}, "charges_of_unlike_sites_e": {"Au1": -0.14, "Au2": -0.56, "Au3": -0.15, "Au4": -0.15, "Au5": -0.34}, "mean_basin_volumes_Å3": {"Cu": 11.5, "Au": 18.2, "Al": 8.0}}, "ground_state": {"method": "r²SCAN", "program": "our DFT code", "energy_above_hull_meV_per_atom": 36, "magnetic_order": "none"}, "run_times": {"this_property": ["Our DFT code, r²SCAN single point with Bader charges (16 atoms, 864 k-points): 46 s on 16 vCPUs (Intel Xeon)."]}}